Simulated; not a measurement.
{"formula": "Mg12RhZn6", "space_group": "R-3", "property": "electric field gradients and quadrupole couplings", "method": {"name": "r²SCAN", "program": "dft", "known_error": "In our tests on 74 crystals, 83 quadrupole couplings of various elements lay typically 10% from the measured ones, and within 25% four times in five, though small ones can be far off."}, "notes": ["The gradients are for atoms at rest. Vzz is the tensor's principal value of largest size. A coupling is the size of eQVzz/h, for the isotope's tabulated quadrupole moment Q (Stone, IAEA, INDC(NDS)-0833, 2021). A site's number counts its element's sites in the structure's order."], "caution": "Some of these results are doubtful; see the notes after them.", "structure": {"cell": {"a": 9.822, "c": 12.711}, "sites": [["Mg", "18f", 0.0238, 0.1836, 0.8265], ["Mg", "18f", 0.058, 0.8474, 0.4081], ["Rh", "3a", 0, 0, 0], ["Zn", "18f", 0.0387, 0.4353, 0.7042]], "relaxed_in": "r²SCAN", "starting_structure": "a calculated one from the Alexandria database"}, "values": {"sites": {"Mg1": {"Vzz_1e21_V_per_m2": -1.53, "asymmetry": 0.18, "isotope": "25Mg", "quadrupole_coupling_size_MHz": 7.35, "highest_NQR_line_MHz": 2.19}, "Mg2": {"Vzz_1e21_V_per_m2": 0.86, "asymmetry": 0.53, "isotope": "25Mg", "quadrupole_coupling_size_MHz": 4.14, "highest_NQR_line_MHz": 1.18}, "Rh": {"Vzz_1e21_V_per_m2": 3.58, "asymmetry": 0.0}, "Zn": {"Vzz_1e21_V_per_m2": -4.74, "asymmetry": 0.49, "Vzz_axis": "along its bonds to Mg and Rh", "isotope": "67Zn", "quadrupole_coupling_size_MHz": 14.0, "highest_NQR_line_MHz": 4.02}}}, "ground_state": {"method": "r²SCAN", "program": "dft", "energy_above_hull_meV_per_atom": 47, "magnetic_order": "none"}, "notes_on_the_results": {"notes": ["At Mg1, Mg2 and Rh, a coarser mesh of k-points may change the gradient by up to a quarter, or by 0.04 × 10²¹ V/m² where it is small."]}, "run_times": {"this_property": ["r²SCAN single point with electric field gradients, 2 runs (19 atoms): 10 s (250 k-points) and 29 s (648 k-points) on 16 vCPUs."]}}